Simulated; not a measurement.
{"formula": "K4BaU3O12", "space_group": "Im-3m", "property": "infrared spectrum", "method": {"name": "r²SCAN, from the harmonic vibrations at Γ and the Born charges", "program": "dft", "known_error": "In our tests of r²SCAN on 200 measured infrared and Raman lines of 41 crystals, half of the frequencies were within 1.6% and nine in ten within 7%, soft ones worst, but no intensity was compared with a measurement."}, "notes": ["Only a few kinds of bond are examined in naming a mode's motion, so it may also stretch others.", "The lines are at their harmonic, transverse frequencies, and a negative one is imaginary. Stability away from Γ wasn't calculated. Intensities are areas, averaged over directions and for a mole of the formula as it's written. A relative one has the largest as 100, and is null where symmetry forbids the line. Only the main shares of the kinetic energy are given.", "In our test on UO₂F₂, two programs' U–O stretches differed by 5 to 7%.", "The values leave out spin–orbit coupling.", "The remaining notes are on the crystal's structure and ground state.", "A real form can lie above another if it is made at high pressure or temperature. DFT can also misrank two forms, as r²SCAN puts rutile above anatase, and hcp Co above bcc.", "Where empty 5f levels set the gap, that in r²SCAN can be far narrower than a hybrid functional's, and we haven't tested it against measurement.", "With spin–orbit coupling a gap in r²SCAN is usually too narrow, so it needn't be nearer the real one than the gap without."], "caution": "Some of these results are doubtful; see the notes after them.", "values": {"infrared_active_lines": 8, "strongest_line_cm-1": null, "as_calculated_for_the_unstable_structure": {"strongest_line_cm-1": 382, "its_intensity_km_per_mol": 11077, "total_intensity_km_per_mol": 22916, "highest_polar_longitudinal_frequency_cm-1": 787, "lines": [{"frequency_cm-1": -75, "symmetry": "T1g", "relative_intensity": null, "raman_active": false, "kinetic_energy": "O 100%"}, {"frequency_cm-1": 58, "symmetry": "T1u", "relative_intensity": 0, "raman_active": false, "kinetic_energy": "U 37%, Ba 29%, K 19%"}, {"frequency_cm-1": 81, "symmetry": "Eu", "relative_intensity": null, "raman_active": false, "kinetic_energy": "K 100%"}, {"frequency_cm-1": 84, "symmetry": "T2u", "relative_intensity": null, "raman_active": false, "kinetic_energy": "K 93%"}, {"frequency_cm-1": 84, "symmetry": "T1u", "relative_intensity": 6, "raman_active": false, "kinetic_energy": "K 87%"}, {"frequency_cm-1": 89, "symmetry": "A2u", "relative_intensity": null, "raman_active": false, "kinetic_energy": "K 100%"}, {"frequency_cm-1": 100, "symmetry": "T1u", "relative_intensity": 0, "raman_active": false, "kinetic_energy": "K 70%, U 26%"}, {"frequency_cm-1": 132, "symmetry": "T2g", "relative_intensity": null, "raman_active": true, "kinetic_energy": "O 100%"}, {"frequency_cm-1": 136, "symmetry": "T2u", "relative_intensity": null, "raman_active": false, "kinetic_energy": "U 50%, O 47%"}, {"frequency_cm-1": 167, "symmetry": "T1u", "relative_intensity": 4, "raman_active": false, "kinetic_energy": "Ba 53%, O 22%, U 21%"}, {"frequency_cm-1": 177, "symmetry": "A2g", "relative_intensity": null, "raman_active": false, "kinetic_energy": "O 100%", "motion": "stretches U–O"}, {"frequency_cm-1": 200, "symmetry": "T2u", "relative_intensity": null, "raman_active": false, "kinetic_energy": "O 93%"}, {"frequency_cm-1": 212, "symmetry": "T1u", "relative_intensity": 27, "raman_active": false, "kinetic_energy": "O 77%, U 20%"}, {"frequency_cm-1": 245, "symmetry": "T1g", "relative_intensity": null, "raman_active": false, "kinetic_energy": "O 100%"}, {"frequency_cm-1": 267, "symmetry": "T1u", "relative_intensity": 10, "raman_active": false, "kinetic_energy": "O 75%, U 18%"}, {"frequency_cm-1": 283, "symmetry": "T2u", "relative_intensity": null, "raman_active": false, "kinetic_energy": "O 59%, U 36%"}, {"frequency_cm-1": 324, "symmetry": "T2g", "relative_intensity": null, "raman_active": true, "kinetic_energy": "O 100%"}, {"frequency_cm-1": 382, "symmetry": "T1u", "relative_intensity": 100, "raman_active": false, "kinetic_energy": "O 99%", "motion": "stretches U–O"}, {"frequency_cm-1": 489, "symmetry": "Eg", "relative_intensity": null, "raman_active": true, "kinetic_energy": "O 100%", "motion": "stretches U–O"}, {"frequency_cm-1": 700, "symmetry": "T1u", "relative_intensity": 58, "raman_active": false, "kinetic_energy": "O 88%", "motion": "stretches U–O"}, {"frequency_cm-1": 776, "symmetry": "Eg", "relative_intensity": null, "raman_active": true, "kinetic_energy": "O 100%", "motion": "stretches U–O"}, {"frequency_cm-1": 787, "symmetry": "A1g", "relative_intensity": null, "raman_active": true, "kinetic_energy": "O 100%", "motion": "stretches U–O"}]}}, "structure": {"cell": {"a": 8.825}, "sites": [["K", "8c", 0.25, 0.25, 0.25], ["Ba", "2a", 0, 0, 0], ["U", "6b", 0, 0.5, 0.5], ["O", "12d", 0.25, 0, 0.5], ["O", "12e", 0.2841, 0, 0]], "relaxed_in": "r²SCAN", "starting_structure": "a calculated one from the Materials Project"}, "ground_state": {"method": "r²SCAN", "program": "dft", "energy_above_hull_meV_per_atom": 35, "magnetic_order": "none"}, "notes_on_the_results": {"notes": ["By symmetry, the optical modes are A1g + 2Eg + 2T2g, seen in Raman spectra alone; 8T1u, seen in infrared spectra alone; and A2g + A2u + Eu + 2T1g + 4T2u, seen in neither.", "No line or strength counts as a value, since the structure is unstable.", "The Born charges, as means over directions and each element's atoms, are 1.20 for K, 3.34 for Ba, 6.57 for U and −2.32 for O. A line's dipole needn't follow from the mean Born charges, since their principal values run from −6.01 to −0.92 for O. A flat surface's strongest phonon polariton, at which the permittivity is −1, lies at 765 cm⁻¹, and most of its motion is that of lines of higher frequency than the one at 382 cm⁻¹.", "An imaginary frequency means that in r²SCAN the crystal would distort along that vibration. Moving the atoms along the vibration at 75i cm⁻¹ would lower the space group to I4/m, R-3 or C2/m, or further, depending on how its components are combined.", "The remaining notes are on the crystal's structure and ground state.", "Another structure of this formula, one from the Materials Project in space group R-3m, lies 27 meV per atom below the crystal."]}, "run_times": {"this_property": ["r²SCAN DFPT Γ-point phonons, permittivity and Born charges with their ground state (20 atoms, 4×4×4 k-mesh, 4×4×4 k-mesh for the field's response in a reduced basis): 9.5 min on 16 vCPUs (Intel Xeon)."]}}